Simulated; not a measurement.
{"property": "formation energy and charge levels of a defect in a 2D semiconductor or insulator", "host": "monolayer HfSe₂ (1T)", "formula": "HfSe2", "defect": "an adatom of K", "symbol": "K_ad", "series": ["Adatoms on monolayer HfSe₂, with what is put in changing", "Monolayers with K as an adatom, with the host changing"], "method": "Plane-wave PAW DFT in our DFT code, on a free-standing monolayer that repeats only in its plane, with no symmetry and no vibrations. r²SCAN+rVV10 made 70 rough relaxations in a cell of 36 sites at one k-point, from different sites, remade bonds, random moves and net spins, and from the lowest neutral shapes among 120 relaxations in the learned potential PET-MAD and in another. r²SCAN+rVV10 relaxed the lowest few at each charge in the main cell of 108 sites at Γ, and HSE06, which has no dispersion here, relaxed the lowest few of those, and each charge's shape at the next. r²SCAN+rVV10 also tried HSE06's lowest. rev-vdW-DF2 relaxed only r²SCAN+rVV10's lowest, or failing that HSE06's. Each of these three functionals has its own lattice, which is held. Forces were brought under 0.025 eV/Å. The charges from −2 to +2 were tried. The screened hybrid is a single point on HSE06's structure. It is r²SCAN with a share of exact exchange that follows the sheet's calculated screening, from 8% at short range to 100% at long range. Spin–orbit coupling is only in the values that name it, which are single points with any moment along the normal. Each listed charge's lowest state in the main cell was tested by our DFT code's search for lower electronic states. A charged cell is corrected to a lone defect by our own form of the dielectric-slab correction (after Komsa and others, Phys. Rev. X 4, 031044), with r²SCAN+rVV10's static polarisabilities and the far atoms' potentials. The large cell has 192 sites.", "lab_check_and_known_error": "This kind missed its lab check for levels, sites and ionisation energies, and passed it for the type of doping. The levels were measured by tunnelling in Mo and W dichalcogenides on substrates, while these sheets are free, and are themselves uncertain by 0.1 to 0.35 eV. With spin–orbit shifts added, HSE06's one-electron levels missed 21 measured depths by 0.30 eV on average (14% of the gap, against a mark of 10%), mostly by being shallower, and ordered 87% of clearly different pairs rightly. Its charge transition levels missed 12 by 0.29 eV (15%), the screened hybrid's by 0.27 (14%), and both ordered only 55% rightly. HSE06 had the measured type of doping in 24 of 26 cases, and the site, shape or spin in 10 of 14, some of them measured on thicker crystals, and two hosts' ionisation energies missed by 3% on average. Before doubtful measurements were set aside those were 25 of 29, 10 of 15 and, for three hosts, 6%. No formation energy was checked against a measurement. In r²SCAN+rVV10, and mostly in Mo and W dichalcogenides, a cell about twice as large moved formation energies and levels by 0.02 eV on average (under 1% of the mean energy or gap), though a shallow carrier's can move by 0.2. In that functional VASP repeated 49 formation energies to 0.02 eV on average (0.7% of their mean size), and 99 levels to under 0.01 eV (0.3% of the gap). In 59 cases from across this kind, a search with three times the starts found an HSE06 state that was over 0.1 eV lower (4% of a typical gap) at 10 of 195 charges, by up to 0.85 eV, though at none in a Mo or W dichalcogenide.", "definitions": "A defect counts as named while its guests stay near their sites and no other atom leaves its own by most of a bond. Other defects of the same atoms, such as swaps, weren't searched in full. Charge transition levels are thermodynamic, between the lowest shapes and spins found at each charge, and include the weakly screened energy of charging a sheet in vacuum. Of the band gaps, only the screened hybrid's and G₀W₀'s have that energy too, so a level just beyond another method's edge (a negative depth) can be inside a free sheet's gap. The screened hybrid's depths can be a few tenths of an eV too large, as its gap is mostly wider than G₀W₀'s and lacks spin–orbit coupling. A substrate or a dielectric would narrow the gap, and make donors and acceptors shallower. A carrier spreads over the cell if its mean weight on the outer half of the atoms is over 60% of that on all. A charge that is only such a carrier isn't counted, and a method that doesn't hold a charge has no value for its levels. A defect that is positive at mid-gap acts as a donor, and one that is negative as an acceptor, while a neutral one may still be a deep trap. There two charges are given where a level lies within 0.1 eV, and a neutral defect's spread carrier counts as given up. The screening length is 2π times the in-plane polarisability. One-electron levels are Kohn–Sham eigenvalues above that method's valence band, aligned by the far atoms with no charge correction. They're among the ten bands on either side of the last filled one, less those that spread over the cell. Without spin or spin–orbit coupling each holds two electrons. HSE06's solid reservoirs have r²SCAN+rVV10's cells, which are scaled to its own minimum unless they hold layers, chains or molecules. In a limit that is rich in one of the host's elements, the monolayer sets the other's, and no further compound is considered. A method in which the monolayer is unstable against its elements has no such limits. Heights count from the bent sheet, and nearest atoms are in Å from the defect's middle, with z along the normal. Moments are Hirshfeld's. A small v is a vacancy.", "notes": ["At the charge +2, r²SCAN+rVV10 didn't hold a further hole at the defect.", "At the charge -1, r²SCAN+rVV10 didn't hold a further electron at the defect.", "At the charge -2, r²SCAN+rVV10 didn't hold a further electron at the defect."], "host_values": {"lattice_constants_Å": {"HSE06": [3.771], "r²SCAN+rVV10": [3.755], "rev-vdW-DF2": [3.75]}, "bonds_in_HSE06_Å": {"Hf–Se": [2.68]}, "band_gap_eV": {"HSE06": 1.36, "screened hybrid": 2.06, "r²SCAN+rVV10": 0.95, "rev-vdW-DF2": 0.57, "r²SCAN+rVV10 with spin–orbit coupling": 0.78, "G₀W₀ from r²SCAN, on HSE06's structure": 2.03}, "valence_band_from_the_vacuum_eV": {"HSE06": -6.14, "screened hybrid": -6.49, "r²SCAN+rVV10": -5.9, "rev-vdW-DF2": -5.69, "r²SCAN+rVV10 with spin–orbit coupling": -5.71}, "static_screening_length_in_r²SCAN+rVV10_Å": 133.8, "formation_energy_eV_per_formula_unit": {"HSE06": -4.65, "r²SCAN+rVV10": -4.4, "rev-vdW-DF2": -3.82}}, "formation_energy_when_neutral_eV": {"caution": "Some of these results are doubtful; see the notes after them.", "from bcc K": {"HSE06": -1.52, "r²SCAN+rVV10": -1.83, "rev-vdW-DF2": -1.75, "r²SCAN+rVV10 in the large cell": -1.82}, "notes_on_the_results": {"caution": ["A carrier spreads over the cell, so this value depends on the cell's size. In r²SCAN+rVV10 it moves by +0.06 eV from Γ to the zone's boundary."]}}, "energy_released_as_the_free_neutral_atom_joins_the_sheet_eV": {"HSE06": 2.36, "r²SCAN+rVV10": 2.74, "rev-vdW-DF2": 2.58, "r²SCAN+rVV10 in the large cell": 2.73}, "charge_with_the_Fermi_level_at_mid_gap": {"HSE06": "+1", "screened hybrid": "+1", "r²SCAN+rVV10": "+1", "rev-vdW-DF2": "+1"}, "charges_stable_within_the_gap": {"HSE06": [1, 0], "screened hybrid": [1, 0]}, "charge_transition_levels": [{"transition": "(+1/0)", "caution": "Some of these results are doubtful; see the notes after them.", "from_the_vacuum_eV": {"HSE06": -5.0, "screened hybrid": -4.99, "r²SCAN+rVV10": -5.13, "rev-vdW-DF2": -5.31, "r²SCAN+rVV10 with spin–orbit coupling": -5.12, "r²SCAN+rVV10 in the large cell": -5.11}, "above_the_valence_band_eV": {"HSE06": 1.14, "screened hybrid": 1.5, "r²SCAN+rVV10": 0.76, "rev-vdW-DF2": 0.38, "r²SCAN+rVV10 with spin–orbit coupling": 0.59, "r²SCAN+rVV10 in the large cell": 0.79}, "below_the_conduction_band_eV": {"HSE06": 0.22, "screened hybrid": 0.56, "r²SCAN+rVV10": 0.19, "rev-vdW-DF2": 0.18, "r²SCAN+rVV10 with spin–orbit coupling": 0.19, "r²SCAN+rVV10 in the large cell": 0.16}, "notes_on_the_results": {"caution": ["A carrier spreads over the cell, so this is a shallow, band-like level whose depth is mostly set by the cell's size, above all in the screened hybrid. In r²SCAN+rVV10 it moves by +0.05 eV from Γ to the zone's boundary."]}}], "agreement_of_the_methods": "HSE06, r²SCAN+rVV10 and rev-vdW-DF2 agree on the sign of the formation energy from the elements, and span 0.31 eV, or 17% of the largest. HSE06, screened hybrid, r²SCAN+rVV10 and rev-vdW-DF2 agree on its charge at mid-gap. From the vacuum, the 4 functionals' (+1/0) levels span 0.32 eV, or 23% of HSE06's gap.", "states": [{"charge": 1, "method": "HSE06", "net_spin_μB": 0, "structure": "One K lies 2.47 Å beyond the sheet's outer plane of atoms, in line with a site of Se on the sheet's far side along the normal, with 3 Se at 3.29 Å.", "Bader_charges_e": ["K +0.91"], "one_electron_levels_in_the_gap_eV": {"HSE06": [], "r²SCAN+rVV10 with spin–orbit coupling": []}, "charge_correction_eV": 0.71, "nearest_atoms": ["K 0.00 0.00 3.99", "Se -1.88 1.08 1.52", "Se 0.01 -2.18 1.52", "Se 1.89 1.08 1.51", "Hf -1.90 -1.11 -0.07", "Hf 0.00 2.20 -0.08", "Hf 1.91 -1.11 -0.08"], "next_states_found": [{"higher_by_eV": {"HSE06": 0.02}, "net_spin_μB": 0, "structure": "One K lies 2.52 Å beyond the sheet's outer plane of atoms, in line with a site of Hf along the normal, with 3 Se at 3.33 Å and 1 Hf at 4.16 Å."}]}, {"charge": 0, "method": "HSE06", "net_spin_μB": 1, "structure": "One K lies 2.36 Å beyond the sheet's outer plane of atoms, in line with a site of Se on the sheet's far side along the normal, with 3 Se at 3.22 Å and 1 Hf at 4.53 Å.", "Bader_charges_e": ["K +0.89"], "electrons_spread_over_the_cell": 1, "one_electron_levels_in_the_gap_eV": {"HSE06": [], "r²SCAN+rVV10 with spin–orbit coupling": []}, "nearest_atoms": ["K 0.00 0.00 3.88", "Se -1.88 1.09 1.50", "Se 1.90 1.08 1.51", "Se 0.01 -2.19 1.50", "Hf -1.90 -1.11 -0.09", "Hf 0.01 2.20 -0.09", "Hf 1.92 -1.11 -0.09"], "next_states_found": [{"higher_by_eV": {"HSE06": 0.02}, "net_spin_μB": 1, "structure": "One K lies 2.41 Å beyond the sheet's outer plane of atoms, in line with a site of Hf along the normal, with 3 Se at 3.25 (×2) and 3.26 Å and 1 Hf at 4.06 Å."}]}], "lowest_neutral_shapes_of_the_search": [{"method": "r²SCAN+rVV10, roughly, in the small cell", "above_the_lowest_eV": 0.0, "net_spin_μB": 1, "structure": "One K lies 2.29 Å beyond the sheet's outer plane of atoms, in line with a site of Se on the sheet's far side along the normal, with 3 Se at 3.17 Å and 3 Hf at 4.46 (×2) and 4.47 Å."}, {"method": "r²SCAN+rVV10, roughly, in the small cell", "above_the_lowest_eV": 0.03, "net_spin_μB": 1, "structure": "One K lies 2.35 Å beyond the sheet's outer plane of atoms, in line with a site of Hf along the normal, with 3 Se at 3.20 (×2) and 3.21 Å and 1 Hf at 4.00 Å."}], "run_times": ["r²SCAN+rVV10 single point in our DFT code (36 atoms): 17 s on 4 vCPUs (AMD EPYC).", "r²SCAN+rVV10 rough relaxations of the search, up to eight in turn, in our DFT code, 14 runs (37 atoms): 35 to 7,822 s each on 4 vCPUs (AMD EPYC, Intel Xeon).", "relaxations with a learned potential, and not DFT (37 atoms): 6 s on one shared H100.", "relaxations with the learned potential PET-MAD, and not DFT (37 atoms): 68 s on 16 vCPUs (AMD EPYC).", "r²SCAN+rVV10 single point in our DFT code, 4 runs (108 to 109 atoms): 53 to 467 s each on 16 vCPUs (AMD EPYC, AMD EPYC 9755, Intel Xeon).", "r²SCAN+rVV10 relaxation in our DFT code, 10 runs (109 atoms): 110 to 7,529 s each on 16 vCPUs (AMD EPYC, Intel Xeon).", "HSE06 single point in our DFT code (108 atoms): 14 s on one H200.", "HSE06 relaxation in our DFT code, 4 runs (109 atoms): 15 to 39 s each on one H100.", "HSE06 search for a lower electronic state in our DFT code, 4 runs (109 atoms): 62 to 92 s each on one H100.", "r²SCAN+rVV10 search for a lower electronic state in our DFT code, 4 runs (109 atoms): 285 to 1,035 s each on 16 vCPUs (AMD EPYC, AMD EPYC 9755, Intel Xeon).", "screened hybrid single point in our DFT code (108 atoms): 35 s on one H200.", "screened hybrid single point with a search for a lower electronic state in our DFT code, 2 runs (109 atoms): 66 to 245 s each on one H100.", "rev-vdW-DF2 single point in our DFT code (108 atoms): 38 s on 16 vCPUs (AMD EPYC).", "rev-vdW-DF2 relaxation with a search for a lower electronic state in our DFT code, 2 runs (109 atoms): 112 to 420 s each on 16 vCPUs (AMD EPYC 9755).", "r²SCAN+rVV10 spin–orbit single point in our DFT code (108 atoms): 21 s on one H100.", "r²SCAN+rVV10 spin–orbit single point with a search for a lower electronic state in our DFT code, 2 runs (109 atoms): 32 to 60 s each on one H100.", "r²SCAN+rVV10 single point in our DFT code (192 atoms): 18 s on one H200.", "r²SCAN+rVV10 relaxation in our DFT code, 2 runs (193 atoms): 27 to 28 s each on one H100."]}